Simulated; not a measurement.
{"formula": "Ta3Mo", "space_group": "P2_1/m", "property": "optical response and colour of a metal", "method": {"name": "r²SCAN", "program": "dft", "known_error": "In our tests on 21 metals, its reflectance near 633 nm missed the measured one by 4 percentage points in the median, but by 19 to 28 in copper, TiN and AuAl₂, and in an earlier test by 38 in VN."}, "notes": ["The spectrum is that of independent particles, without local fields or spin–orbit coupling. The free electrons' damping isn't calculated, but taken as 0.1 eV. The transitions between bands are smeared by 0.1 eV, and their lifetimes, which would smooth peaks and dips, are left out.", "A reflectance is a flat surface's at normal incidence, and the colour is that of its mirror reflection in daylight. They and ε are means over polarisations. The film is free-standing and has that mean ε, and the sunlight is AM1.5G. The sphere is far smaller than the wavelength, and a value for a range is a mean over photon energy.", "The lowest plasmon is taken as the first energy at which ε₁ rises through zero with an ε₂ under 2, or under 5 if that zero is sharp. The strongest peak of energy loss can lie far higher. Over 8 eV ε₁ often grazes zero, so the plasmon can be many eV wide, and another zero could have counted. Its energy hasn't been tested against measurement."], "values": {"unscreened_plasma_energy_of_free_electrons_eV": 5.66, "least_unscreened_plasma_energy_over_polarisations_eV": 5.34, "polarisation_of_plasmon_and_onset": "in the direction in which the crystal conducts best", "lowest_plasmon_eV": 22.97, "interband_onset_eV": null, "reflectance_percent": {"450 nm": 51, "550 nm": 52, "633 nm": 53, "650 nm": 53}, "permittivity_at_633_nm": {"ε1": -0.3, "ε2": 19}, "interband_ε2": {"0.5 eV": 112, "0.75 eV": 56, "1 eV": 40, "1.25 eV": 25, "1.5 eV": 17, "2 eV": 18, "3 eV": 19, "5 eV": 17}, "plasmonic_quality_−ε1/ε2_at_633_nm": 0.02, "colour_CIELAB": {"L*": 77, "a*": 0, "b*": 1, "C*": 1}, "sunlight_absorbed_by_an_opaque_piece_percent": 35, "daylight_through_a_10_nm_film_percent": 23, "width_of_hyperbolic_range_eV": 0.0, "absorption_of_a_small_sphere_in_water_um2_per_um3": {"400 to 700 nm": 13, "700 to 1350 nm": 4.9}, "mean_interband_ε2_from_800_to_2500_nm": 44}, "structure": {"cell": {"a": 5.412, "b": 4.617, "c": 5.652, "beta": 100.53}, "sites": [["Ta", "2e", 0.1091, 0.25, 0.4262], ["Ta", "2e", 0.141, 0.25, 0.9354], ["Ta", "2e", 0.6205, 0.25, 0.6908], ["Mo", "2e", 0.6265, 0.25, 0.1915]], "relaxed_in": "r²SCAN", "starting_structure": "a calculated one from the Alexandria database"}, "ground_state": {"method": "r²SCAN", "program": "dft", "energy_above_hull_meV_per_atom": 10, "magnetic_order": "none"}, "notes_on_the_results": {"notes": ["The free electrons' plasma energy is 5.66 eV (6.0 along b, 5.6 at 48° from c and 5.3 at 37° from a). The plasmon is given for light polarised in the direction in which the crystal conducts best. That polarisation's ε₁ first rises through zero at 1.94 eV, but with an ε₂ of 17 that is too damped to count as a plasmon. The lowest zero that is sharp, or has little loss, is the plasmon at 22.97 eV.", "For light polarised in the direction in which the crystal conducts best, the ε₂ of the transitions between bands is already over 1 at 0.3 eV, the lowest energy that is looked at, so no onset is given. A clear window, in which it stays under 1 just above the plasmon, is looked for only where the plasmon lies under 5 eV.", "At 633 nm, by axis, ε is −1.7 + 21i nearly perpendicular to the bc plane, 0.34 + 18i along b and 0.42 + 18i at 4° from c. Depending on the polarisation, the reflectance runs from 51 to 56%, a contrast of 5 points.", "The absorption of a small sphere of it in water has no strong, clear peak between 0.5 and 5 eV, but rises to 30 μm² per μm³ by 5 eV. The sphere's plasmon needs ε₁ near −3.5 and a small ε₂.", "From 3.83 eV to 4.63 eV, ε₁ is negative for one polarisation and positive for another, and that is the widest of several such stretches. But to count as hyperbolic it has to be larger in size than ε₂ in both, and no such range is 0.05 eV wide. Within that stretch it comes nearest at 4.44 eV, where ε is −0.58 + 15i nearly perpendicular to the ab plane and 0.74 + 15i at 8° from a."]}, "run_times": {"this_property": ["r²SCAN single point with independent-particle optics (8 atoms, 420 k-points, 210-point k-mesh for the optics, 136 bands, k·p interpolation between the k-points): 2.2 min on 4 vCPUs (AMD EPYC)."]}}